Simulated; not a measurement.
{"formula": "CaTiO3", "space_group": "Pm-3m", "property": "relaxed structure and ground state", "method": {"name": "r²SCAN+rVV10", "program": "dft", "in_general": "The crystal is relaxed with density functional theory in a plane-wave PAW code, using r²SCAN+rVV10, with spin. That is r²SCAN, a meta-GGA functional, with the nonlocal rVV10 term for dispersion forces. DFT starts from a learned potential's guess (PET-MAD or PET-OMat) where that lies near the starting structure, and from the starting structure too where the guess goes far. A few collinear magnetic orders are tried wherever a moment survives, and the relaxation keeps the starting symmetry unless such an order lowers it. All this is at 0 K, for perfectly ordered crystals, without zero-point energy, spin–orbit coupling or a Hubbard U."}, "values": {"volume_Å3_per_atom": 11.36, "density_g_per_cm3": 3.98, "formation_energy_eV_per_atom": -3.444, "cohesive_energy_eV_per_atom": 6.58, "band_gap_eV": 2.33, "least_direct_gap_eV": 2.8, "magnetic_order": "none"}, "structure": {"cell": {"a": 3.844}, "sites": [["Ca", "1a", 0, 0, 0], ["Ti", "1b", 0.5, 0.5, 0.5], ["O", "3c", 0, 0.5, 0.5]], "relaxed_in": "r²SCAN+rVV10", "starting_structure": "a calculated one from the Materials Project", "before_relaxation": {"space_group": "Pm-3m", "cell": {"a": 3.889}, "sites": [["Ca", "1a", 0, 0, 0], ["Ti", "1b", 0.5, 0.5, 0.5], ["O", "3c", 0, 0.5, 0.5]]}}, "notes_on_the_results": {"notes": ["Relaxed CaTiO₃: space group Pm-3m, 5 atoms in the primitive cell, 11.36 Å³ per atom, 3.98 g/cm³", "Neighbours: Ca has 12 O at 2.72 Å [CaO₁₂ cuboctahedron]. Ti has 6 O at 1.92 Å [TiO₆ octahedron]. O has 2 Ti at 1.92 Å (180° apart) and 4 Ca at 2.72 Å. The shortest Ca–Ti distance is 3.33 Å, Ca–Ca 3.84 Å and Ti–Ti 3.84 Å.", "Formation energy: −3.444 eV per atom, from fcc Ca (space group Fm-3m), ω-Ti (space group P6/mmm, lower in r²SCAN+rVV10 than its usual form) and O₂ molecules.", "Cohesive energy: 6.58 eV per atom, from free atoms. The elements' own are Ca 2.21, Ti 4.92, O 2.85. The calculated values leave out spin–orbit coupling, which lowers the cohesive energy of this crystal by 0.01 eV per atom, to 6.57. That estimate has only the changes in the elements' own cohesive energies.", "Magnetism: no moments survive from a start with parallel spins.", "Band gap (r²SCAN+rVV10): 2.33 eV, indirect, from R to Γ. The least direct gap is 2.80 eV, at Γ."], "on_the_method": {"caveats": ["At room temperature the crystal is orthorhombic, so a measurement may be of that form and not of this one."]}}, "run_times": {"this_calculation": ["r²SCAN+rVV10 single point, 2 runs (5 atoms): 3 s (256 k-points, spin-polarised) and 3 s (686 k-points) on 4 vCPUs (Intel Xeon).", "r²SCAN+rVV10 relaxation (5 atoms, 256 k-points, 5 steps): 5 s on 4 vCPUs (Intel Xeon).", "r²SCAN+rVV10 single point with band energies, 2 runs (5 atoms, 256 k-points): 5 s (bands at 72 k-points) and 6 s (bands at 16 k-points) on 4 vCPUs (Intel Xeon).", "Together these used 88 vCPU-seconds."]}}